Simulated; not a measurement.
{"formula": "Ba2AlH7", "space_group": "C2/c", "property": "Seebeck coefficient against doping and temperature", "of": {"carriers": "holes"}, "method": {"name": "Boltzmann equation at a constant relaxation time, on r²SCAN's bands with spin–orbit coupling", "program": "The DFT code and BoltzTraP2 26.3.1", "known_error": "In our only tests with gaps over 1 eV in r²SCAN, on three oxides and TiCoSb, whose gaps reach 2.2 eV, it fell short of all 14 measured coefficients, typically by a third. Our checks add no k-points between the lines that a note describes, so a value can occasionally be off by several times what they show, above all where many bands cross near an edge, as in a supercell."}, "notes": ["Each mass is that of one parabolic band with as many holes and the same conductivity or Seebeck coefficient.", "The values without an axis are for grains of all orientations side by side. In so low a symmetry the axes are the conductivity's principal ones, which are found anew at each doping and temperature.", "While one sign of carrier conducts, the coefficient depends on how the relaxation time changes with energy, and not on its length. The second set of values has scattering in proportion to the density of states, which in doped crystals missed measurements by more, nearly always falling short, and sometimes had the wrong sign.", "The highest power factor is sought among the dopings of 10¹⁷ to 10²¹ per cm³ that give the coefficient the carriers' own sign, and leave the Fermi level within 0.5 eV of the gap.", "Doping only moves the Fermi level in the static crystal's bands, which is crude at 10²¹ per cm³. Phonon drag and polarons are left out, and whether the crystal can be so doped or so heated isn't calculated.", "The remaining notes are on the crystal's structure and ground state.", "The gap in r²SCAN is typically 20 to 30% too narrow, by our tests."], "structure": {"cell": {"a": 14.207, "b": 10.218, "c": 8.542, "beta": 114.83}, "sites": [["Ba", "8f", 0.0935, 0.1646, 0.0181], ["Ba", "8f", 0.1435, 0.4247, 0.4779], ["Al", "8f", 0.1759, 0.1441, 0.7006], ["H", "8f", 0.0572, 0.3965, 0.1252], ["H", "8f", 0.082, 0.0437, 0.717], ["H", "8f", 0.1008, 0.1518, 0.478], ["H", "8f", 0.1019, 0.2791, 0.7213], ["H", "8f", 0.2347, 0.2534, 0.3261], ["H", "8f", 0.2414, 0.0049, 0.6845], ["H", "8f", 0.2512, 0.3558, 0.0787]], "relaxed_in": "r²SCAN", "starting_structure": "a measured one, of the deuterated compound, from the Crystallography Open Database"}, "values": {"net_doping_per_cm3": [1e+18, 1e+19, 1e+20, 1e+21], "seebeck_coefficient_microvolt_per_K": {"300 K": [647, 450, 260, 102], "600 K": [734, 536, 339, 148], "900 K": [767, 569, 370, 172]}, "seebeck_coefficient_with_scattering_by_density_of_states_microvolt_per_K": {"300 K": [560, 363, 177, 59], "600 K": [677, 479, 285, 118], "900 K": [733, 535, 338, 153]}, "seebeck_coefficient_by_axis_microvolt_per_K": {"best conducting": {"300 K": [653, 456, 266, 106], "600 K": [740, 542, 344, 153], "900 K": [772, 573, 375, 176]}, "second": {"300 K": [643, 446, 255, 90], "600 K": [722, 523, 326, 132], "900 K": [752, 554, 356, 156]}, "third": {"300 K": [636, 439, 257, 128], "600 K": [755, 557, 361, 174], "900 K": [793, 595, 397, 200]}}, "conductivity_over_relaxation_time_1e18_per_ohm_m_s": {"300 K": [0.015, 0.15, 1.5, 12], "600 K": [0.011, 0.11, 1.1, 9.7], "900 K": [0.009, 0.09, 0.89, 8.0]}, "conductivity_over_relaxation_time_by_axis_1e18_per_ohm_m_s": {"best conducting": {"300 K": [0.021, 0.21, 2.1, 17], "600 K": [0.017, 0.17, 1.6, 15], "900 K": [0.014, 0.14, 1.3, 12]}, "second": {"300 K": [0.02, 0.2, 1.9, 15], "600 K": [0.014, 0.14, 1.3, 11], "900 K": [0.01, 0.1, 1.0, 8.6]}, "third": {"300 K": [0.0047, 0.046, 0.43, 3.6], "600 K": [0.0037, 0.037, 0.37, 3.4], "900 K": [0.0033, 0.033, 0.33, 3.1]}}, "fermi_level_below_the_valence_band_top_eV": {"300 K": [-0.13, -0.07, 0.0, 0.09], "600 K": [-0.32, -0.2, -0.08, 0.06], "900 K": [-0.54, -0.36, -0.18, 0.02]}, "conductivity_mass_in_electron_masses": {"300 K": [1.9, 1.9, 1.9, 2.4], "600 K": [2.5, 2.5, 2.5, 2.9], "900 K": [3.1, 3.1, 3.2, 3.5]}, "seebeck_mass_in_electron_masses": {"300 K": [3.3, 3.3, 3.4, 3.7], "600 K": [3.2, 3.2, 3.2, 3.0], "900 K": [2.8, 2.8, 2.8, 2.5]}, "highest_power_factor_over_relaxation_time_1e10_W_per_m_K2_s": {"300 K": 14, "600 K": 22, "900 K": 24}, "doping_at_that_power_factor_per_cm3": {"300 K": 5e+20, "600 K": 7e+20, "900 K": 8e+20}, "seebeck_coefficient_at_that_power_factor_microvolt_per_K": {"300 K": 146, "600 K": 182, "900 K": 192}, "gap_of_these_bands_eV": 3.47}, "ground_state": {"method": "r²SCAN", "program": "dft", "energy_above_hull_meV_per_atom": 0, "magnetic_order": "none"}, "notes_on_the_results": {"notes": ["The bands have a gap of 3.47 eV, against a gap of 3.47 eV without spin–orbit coupling.", "Within 0.3 eV of their top, the valence bands have maxima at a point near k = (0.21, 0, −0.48) (2 valleys), at the zone-boundary point k = (0, 0, 0.5) (one valley, 0.02 eV lower) and at a point near k = (0.04, 0, 0.15) (2 valleys, 0.24 eV lower). Here k is in the reciprocal axes of the conventional cell. Valleys with a barrier of under 15 meV between them count as one. Where two bands cross, the interpolation can make the crossing look like a valley.", "The sums count the calculated bands' states within 1.2 eV of the band edges, with BoltzTraP2's limit on the Fermi function's argument (fd._FD_XMAX) set to 60. For the second set, our script finds the mean squared velocity at each energy in bins of 0.005 meV, on up to eight randomly shifted k-meshes.", "BoltzTraP2 interpolated the bands from 2,034 k-points that symmetry leaves distinct, and misses further points near the edges by about 1 meV. The crystal's lattice planes lie up to 8.0 Å apart, so each k-point near a band edge was put on a line of 16 across the zone, at right angles to those planes. As a check, the sums were repeated with lines of half as many, with other random shifts. That changes the given tables of Seebeck coefficients and conductivities by 2% or less, with a coefficient's size taken as at least 86 μV/K and at most 500."]}, "run_times": {"this_property": ["r²SCAN+SOC single point with band energies, 3 runs (40 atoms, 24 k-points): from 21 s (bands at 12 k-points) to 1.9 min (bands at 176 k-points) on 16 vCPUs (AMD EPYC), summing to 2.7 min.", "r²SCAN+SOC single point with band energies, 8 runs (40 atoms, 24 k-points): from 1.9 min (bands at 234 k-points) to 4.4 min (bands at 233 k-points) on 16 vCPUs (Intel Xeon), summing to 25 min.", "BoltzTraP2, band interpolation and Boltzmann transport, 2 runs (40 atoms, 20 bands): 28 s (978 irreducible k-points) and 46 s (2,034 irreducible k-points) on 4 vCPUs (AMD EPYC).", "BoltzTraP2, band interpolation and search for valleys (40 atoms, 20 bands, 172 irreducible k-points): 2 s on 4 vCPUs (Intel Xeon).", "Together these used 7.4 vCPU-hours."]}}